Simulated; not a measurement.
{"formula": "ThB2O5", "space_group": "C2/c", "property": "Seebeck coefficient against doping and temperature", "of": {"carriers": "electrons"}, "method": {"name": "Boltzmann equation at a constant relaxation time, on r²SCAN's bands with spin–orbit coupling", "program": "The DFT code and BoltzTraP2 26.3.1", "known_error": "In our only tests with gaps over 1 eV in r²SCAN, on three oxides and TiCoSb, whose gaps reach 2.2 eV, it fell short of all 14 measured coefficients, typically by a third. Our checks add no k-points between the lines that a note describes, so a value can occasionally be off by several times what they show, above all where many bands cross near an edge, as in a supercell."}, "notes": ["Each mass is that of one parabolic band with as many electrons and the same conductivity or Seebeck coefficient.", "The values without an axis are for grains of all orientations side by side. In so low a symmetry the axes are the conductivity's principal ones, which are found anew at each doping and temperature.", "While one sign of carrier conducts, the coefficient depends on how the relaxation time changes with energy, and not on its length. The second set of values has scattering in proportion to the density of states, which in doped crystals missed measurements by more, nearly always falling short, and sometimes had the wrong sign.", "Doping only moves the Fermi level in the static crystal's bands, which is crude at 10²¹ per cm³. Phonon drag and polarons are left out, and whether the crystal can be so doped or so heated isn't calculated.", "The remaining notes are on the crystal's structure and ground state.", "The gap in r²SCAN is typically 20 to 30% too narrow, by our tests."], "caution": "Some of these results are doubtful; see the notes after them.", "structure": {"cell": {"a": 11.586, "b": 6.956, "c": 10.301, "beta": 101.52}, "sites": [["Th", "8f", 0.1818, 0.2009, 0.3066], ["B", "8f", 0.0254, 0.2542, 0.5], ["B", "8f", 0.1341, 0.3031, 0.8581], ["O", "8f", 0.024, 0.1949, 0.1253], ["O", "8f", 0.0361, 0.325, 0.9108], ["O", "8f", 0.1459, 0.2529, 0.5309], ["O", "8f", 0.1827, 0.4615, 0.8108], ["O", "8f", 0.1858, 0.1316, 0.8405]], "relaxed_in": "r²SCAN", "starting_structure": "a calculated one from the Materials Project"}, "values": {"net_doping_per_cm3": [1e+18, 1e+19, 1e+20, 1e+21], "seebeck_coefficient_microvolt_per_K": {"300 K": [-805, -606, -408, -209], "600 K": [-840, -641, -442, -242], "900 K": [-860, -661, -463, -262]}, "seebeck_coefficient_with_scattering_by_density_of_states_microvolt_per_K": {"300 K": [-795, -597, -399, -207], "600 K": [-844, -645, -447, -248], "900 K": [-867, -669, -470, -271]}, "seebeck_coefficient_by_axis_microvolt_per_K": {"best conducting": {"300 K": [-803, -605, -406, -207], "600 K": [-835, -636, -438, -236], "900 K": [-854, -655, -457, -256]}, "second": {"300 K": [-804, -606, -407, -208], "600 K": [-836, -638, -439, -238], "900 K": [-855, -656, -458, -258]}, "third": {"300 K": [-816, -618, -420, -225], "600 K": [-871, -673, -474, -276], "900 K": [-893, -694, -496, -296]}}, "conductivity_over_relaxation_time_1e18_per_ohm_m_s": {"300 K": [0.0012, 0.012, 0.12, 1.1], "600 K": [0.00081, 0.0081, 0.081, 0.77], "900 K": [0.00059, 0.0059, 0.058, 0.56]}, "conductivity_over_relaxation_time_by_axis_1e18_per_ohm_m_s": {"best conducting": {"300 K": [0.0018, 0.018, 0.18, 1.6], "600 K": [0.0011, 0.011, 0.11, 1.1], "900 K": [0.0008, 0.008, 0.08, 0.76]}, "second": {"300 K": [0.0016, 0.016, 0.16, 1.5], "600 K": [0.001, 0.01, 0.1, 0.96], "900 K": [0.00072, 0.0072, 0.072, 0.68]}, "third": {"300 K": [0.00036, 0.0036, 0.035, 0.34], "600 K": [0.00028, 0.0028, 0.028, 0.28], "900 K": [0.00024, 0.0024, 0.024, 0.23]}}, "fermi_level_above_the_conduction_band_bottom_eV": {"300 K": [-0.19, -0.13, -0.07, -0.01], "600 K": [-0.43, -0.31, -0.19, -0.07], "900 K": [-0.68, -0.5, -0.32, -0.14]}, "conductivity_mass_in_electron_masses": {"300 K": [23, 23, 23, 25], "600 K": [35, 35, 35, 36], "900 K": [48, 48, 48, 50]}, "seebeck_mass_in_electron_masses": {"300 K": [11, 11, 11, 10], "600 K": [7.3, 7.3, 7.2, 6.8], "900 K": [5.7, 5.7, 5.7, 5.4]}, "highest_power_factor_over_relaxation_time_1e10_W_per_m_K2_s": {"300 K": 5.0, "600 K": 4.5, "900 K": 3.8}, "doping_at_that_power_factor_per_cm3": {"300 K": 1e+21, "600 K": 1e+21, "900 K": 1e+21}, "seebeck_coefficient_at_that_power_factor_microvolt_per_K": {"300 K": -209, "600 K": -242, "900 K": -262}, "gap_of_these_bands_eV": 5.42}, "ground_state": {"method": "r²SCAN", "program": "dft", "energy_above_hull_meV_per_atom": 8, "magnetic_order": "none"}, "notes_on_the_results": {"notes": ["The electrons are so heavy that they may hop rather than move in bands, which the calculation assumes.", "The bands have a gap of 5.42 eV, against a gap of 5.50 eV without spin–orbit coupling. r²SCAN puts empty f bands too low and filled ones too high, so these results would be unreliable if the narrow f bands of Th lay near a band edge, which this calculation doesn't tell.", "Within 0.3 eV of their bottom, the conduction bands have minima at Γ (one valley), at the zone-boundary point k = (0, 0, 0.5) (one valley, 0.02 eV higher), at the zone-boundary point k = (1, 0, 0) (one valley, 0.07 eV higher), at Γ (one valley, 0.23 eV higher) and further off at other points. Here k is in the reciprocal axes of the conventional cell. Valleys with a barrier of under 15 meV between them count as one. Where two bands cross, the interpolation can make the crossing look like a valley.", "The sums count the calculated bands' states within 1.2 eV of the band edges, with BoltzTraP2's limit on the Fermi function's argument (fd._FD_XMAX) set to 60. For the second set, our script finds the mean squared velocity at each energy in bins of 0.005 meV, on up to eight randomly shifted k-meshes.", "BoltzTraP2 interpolated the bands from 476 k-points that symmetry leaves distinct, and misses further points near the edges by about 1 meV. The crystal's lattice planes lie up to 10.1 Å apart, so each k-point near a band edge was put on a line of 12 across the zone, at right angles to those planes. As a check, the sums were repeated with lines of half as many, and with a Fourier series that is smoother from one line to the next, each time with other random shifts. That changes the given tables of Seebeck coefficients and conductivities by 2% or less, with a coefficient's size taken as at least 86 μV/K and at most 500.", "The highest power factor is sought among the dopings of 10¹⁷ to 10²¹ per cm³ that give the coefficient the carriers' own sign, and leave the Fermi level within 0.5 eV of the gap. At 300, 600 and 900 K it is still rising at one of those limits."]}, "run_times": {"this_property": ["r²SCAN+SOC single point with band energies, 3 runs (32 atoms, 30 k-points): from 25 s (bands at 34 k-points) to 97 s (bands at 89 k-points) on 16 vCPUs, summing to 2.7 min.", "r²SCAN+SOC single point with band energies, 2 runs (32 atoms, 30 k-points, bands at 151 k-points): 2.0 to 2.9 min each on 16 vCPUs (Intel Xeon).", "BoltzTraP2, band interpolation and Boltzmann transport, 3 runs (32 atoms, 40 bands): from 35 s (242 irreducible k-points) to 46 s (476 irreducible k-points) on 4 vCPUs (AMD EPYC), summing to 1.9 min.", "BoltzTraP2, band interpolation and search for valleys (32 atoms, 40 bands, 180 irreducible k-points): 2 s on 4 vCPUs (AMD EPYC).", "Together these used 2.2 vCPU-hours."]}}